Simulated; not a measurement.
{"formula": "BaAu6Sb2", "space_group": "P4/mmm", "property": "orbital make-up of the electronic states", "method": {"name": "r²SCAN, with Löwdin's projections of the states", "program": "our DFT code", "known_error": "In our tests on 61 crystals, our DFT code and VASP agreed within 0.05 eV on a centre and 1 point on a share nine times in ten, but another choice of orbitals often changes a share by 10 to 60% of itself, and typically moves a centre by 0.1 eV, or by 0.3 for an early metal's d and 0.7 for a metal's p."}, "notes": ["Our DFT code projects the states on free atoms' orbitals, made orthogonal by Löwdin's method, and our own script averages over energy, so counts and shares are approximate.", "A shell's centre is the mean energy of the middle 80% of its filled states, over all its element's atoms, and its marks are the means around their 10% and 90% points. Its count includes its share of the bonds, so a formally empty shell has one too.", "Energies are from the Fermi level, and states are counted down to −12 eV, or −17 for Ba 5p, Sb 5s and Sb 5p. A shell may have gaps between its marks, so its centre is a mean and needn't be a level. Weight in a distant band can pull a mark far out, and the centre too.", "Densities of states are of both spins, and are converged to about 5%, except beside narrow peaks and in dips. Those at the Fermi level are averaged over about 0.1 eV, so beside a steep edge they take in its tail.", "The rest of the states lies in shells that aren't named, such as most elements' outer s, or in no orbital, as between the atoms. Most metals' empty p shells aren't projected on, so their neighbours' counts and shares take in part of that weight.", "The empty d shell of Ba is projected on for the shares, and not for the counts.", "The d shell of Ba is wide enough to take in part of the neighbours' states, so its weight at the Fermi level can be too high.", "These states are calculated without spin–orbit coupling, which would split Au 5d, Ba 5p and Sb 5p."], "structure": {"cell": {"a": 4.749, "c": 9.325}, "sites": [["Ba", "1a", 0, 0, 0], ["Au", "1b", 0, 0, 0.5], ["Au", "1d", 0.5, 0.5, 0.5], ["Au", "4i", 0, 0.5, 0.325], ["Sb", "2h", 0.5, 0.5, 0.1751]], "relaxed_in": "r²SCAN", "starting_structure": "a calculated one from the Alexandria database"}, "values": {"filled_shells": {"Ba 5p": {"electrons_per_atom": 6.0, "centre_eV": -14.37, "lower_mark_eV": -14.5, "upper_mark_eV": -14.2}, "Au 5d": {"electrons_per_atom": 9.8, "centre_eV": -4.5, "lower_mark_eV": -6.2, "upper_mark_eV": -2.7}, "Sb 5s": {"electrons_per_atom": 1.8, "centre_eV": -9.82, "lower_mark_eV": -11.3, "upper_mark_eV": -3.6}, "Sb 5p": {"electrons_per_atom": 3.9, "centre_eV": -3.54, "lower_mark_eV": -6.8, "upper_mark_eV": -0.8}}, "states_at_the_fermi_level_per_eV_per_atom": 0.25, "mean_states_per_eV_per_atom_in_ranges_from_the_fermi_level": {"−1.5 to 0 eV": 0.34, "−0.3 to 0 eV": 0.25, "0 to 0.3 eV": 0.31, "0 to 1.5 eV": 0.33}, "shares_at_the_fermi_level_percent": {"Sb 5p": 31, "Au 5d": 19, "Ba 5d": 11, "Sb 5s": 2, "the rest": 37}, "states_at_the_fermi_level_per_eV_per_atom_of_its_element": {"Ba 5d": 0.25, "Au 5d": 0.069, "Sb 5s": 0.026, "Sb 5p": 0.34}}, "ground_state": {"method": "r²SCAN", "program": "our DFT code", "energy_above_hull_meV_per_atom": 62, "magnetic_order": "none"}, "notes_on_the_results": {"notes": ["Within 1.5 eV of the Fermi level the density of states, per eV and atom and averaged over about 0.1 eV, is highest (0.42) at −1.20 eV. Within 1.5 eV of the Fermi level it is lowest (0.24) at −0.10 eV."]}, "run_times": {"this_property": ["Our DFT code, r²SCAN single point with density of states, 2 runs (9 atoms, 256 k-points, 1,372-point k-mesh for the density of states): 16 to 25 s each on 16 vCPUs.", "Of these, the runs added for the analysis of the shells (methods run: r²SCAN) used 4.3 vCPU-minutes.", "Of these, the runs added for the analysis of the Fermi level (methods run: r²SCAN) used 6.7 vCPU-minutes.", "A calculation may also rest on runs that weren't added for it."]}}